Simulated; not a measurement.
{"formula": "ThNI", "space_group": "P4/nmm", "property": "point defect", "of": {"defect": "Y on Th's site"}, "method": {"name": "HSE06 supercell at one k-point, with the atoms held where r²SCAN+rVV10 left them after a search in PBEsol, and corrected for its size", "program": "VASP 6.6.1, with our DFT code for the band gap and the permittivities, and pydefect 0.10.1 for the correction", "known_error": "Only two deep acceptors' levels were checked, which were 0.06 and 0.13 eV deeper than measured."}, "notes": ["This Y has no valence electron left to give once the defect's charge is −1, so at +3 the further holes are on the host's atoms, some of which may have formed a new bond. Only the nearest neighbours are listed, so longer bonds may be left out.", "The remaining notes are on the crystal's structure and ground state.", "The gap in r²SCAN+rVV10 is typically 20 to 30% too narrow, by our tests.", "With spin–orbit coupling a gap in r²SCAN+rVV10 is usually too narrow, so it needn't be nearer the real one than the gap without."], "caution": "Some of these results are doubtful; see the notes after them.", "values": {"host_band_gap_eV": 3.71, "stable_charges": null, "transition_levels": [{"charges": "+3/-1", "above_valence_band_eV": null, "below_conduction_band_eV": null}]}, "structure": {"origin_choice": 2, "cell": {"a": 4.108, "c": 9.267}, "sites": [["Th", "2c", 0.25, 0.25, 0.1227], ["N", "2a", 0.75, 0.25, 0], ["I", "2c", 0.25, 0.25, 0.6643]], "relaxed_in": "r²SCAN+rVV10", "starting_structure": "a calculated one from the Materials Project"}, "ground_state": {"method": "r²SCAN+rVV10", "program": "our DFT code", "energy_above_hull_meV_per_atom": 0, "magnetic_order": "none"}, "notes_on_the_results": {"notes": ["Charges from +3 to −1 were calculated, in a supercell of 48 atoms whose images lie 11.6 Å apart. There, at one k-point, VASP relaxed twelve defect structures with PBEsol, and then, with r²SCAN+rVV10, the best at each charge that the defect held. A relaxation stops, often at its first step in the second functional, once it is predicted to gain under 4 meV more in the first or 8 meV in the second, and that gain is counted. One that runs out of steps may have up to 50 meV left. The size correction (after Kumagai and Oba) uses a static permittivity of 7 to 22 by axis.", "VASP then ran HSE06 on four of the defect's structures and on the perfect cell, with the atoms held. Those are the states that were stable in r²SCAN or might become so, and the hybrid hasn't tested any other charge. The valence-band top is the perfect cell's highest level, moved by r²SCAN's step from its k-point to the true top, and the gap of 3.7 eV is HSE06's by our DFT code. These values leave out spin–orbit coupling, which narrows the ground state's gap by 0.24 eV.", "As the Fermi level rises through the gap, the defect's charge seems to go from +3 to −1. (+3/−1) isn't settled: at a charge of 0, the search for a trapped hole found only one that has at most a quarter of its orbital on any one atom, and whose depth this method can't give. Such a carrier can still be a small polaron that one atom shares with its neighbours. By r²SCAN or r²SCAN+rVV10, with the self-interaction taken out, most that we examined had over two thirds of their orbital on seven atoms. Whatever that state's energy, the charges +1 and −1 cross 0.38 eV above the valence-band top and 3.34 eV below the conduction-band bottom, so the acceptor level is at least that deep. The charge of +3 may not be stable at all, since the state at a charge of 0 may lie lower.", "Counting from the valence-band top, the study from r²SCAN+rVV10's energies, in the same gap, has (+3/−1) unsettled at 0.73 eV.", "At a charge of −1, it has 4 N at 2.33 Å, where Th had 4 N at 2.35 Å. At a charge of +3, it has 4 N at 2.30 to 2.35 Å and 2 I at 3.17 to 3.31 Å, where Th had 4 N at 2.35 Å, and lies 0.4 Å off the site, and 2 N atoms have moved 0.8 Å off their sites.", "At a charge of +3, HSE06 leaves a force of 2.4 eV/Å, net of any in the perfect cell, on an atom, so that state might gain up to some tenths of an eV by relaxing.", "Much of the conduction-band bottom lies on Th, whose 5f levels r²SCAN+rVV10 misplaces, so the defect's levels are less sure than usual.", "These further numbers aren't settled. By HSE06's own states, at +3, +2, +1 and −1, (+3/−1) lies 0.80 eV above the valence-band top.", "HSE06 often makes so wide a gap too narrow, by a few tenths of an eV or, in the widest, by over 2 eV, so levels may lie further from one edge or both than is given, and one just inside the true gap may be missed."]}, "run_times": {"this_property": ["Our DFT code, r²SCAN single point, 2 runs (6 atoms): 3 s (64 k-points) and 8 s (256 k-points) on 4 vCPUs (Intel Xeon).", "Our DFT code, r²SCAN single point with band energies, 3 runs (6 atoms): from 4 s (64 k-points, bands at 10 k-points) to 9 s (64 k-points, bands at 55 k-points) on 4 vCPUs (Intel Xeon), summing to 18 s.", "Our DFT code, HSE06 single point with band energies (6 atoms, 36 k-points, bands at 2 k-points): 18 s on 16 vCPUs (Intel Xeon).", "Our DFT code, r²SCAN DFPT Γ-point phonons, permittivity and Born charges with their ground state (6 atoms, 64 k-points, 64-point k-mesh for the field's response in a reduced basis): 2.0 min on 4 vCPUs (Intel Xeon).", "pydefect, finite-size charge corrections, 20 runs: 2 to 3 s each on 4 vCPUs (AMD EPYC), summing to 49 s.", "Its runs, timed or not, include those on the perfect crystal, and the semilocal search for the defect's structures."]}}